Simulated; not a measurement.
{"material": "amorphous Si₆₇Ge₂₆Al₇ oxide", "family": "silicate glasses and oxynitrides", "design": {"base": "Si", "second": "Al", "second_percent": 7, "third": "Ge", "third_percent": 26, "fourth": null, "fourth_percent": 0, "nitrogen": 0}, "nominal_atomic_percent": {"Al": 2.36, "Ge": 8.77, "O": 66.27, "Si": 22.6}, "method": "One cell of this glass, which learned potentials quenched from the melt and DFT then relaxed. One cell's values scatter about the glass's. Springs kept the hot anions from pairing. So fast a quench leaves more disorder than a real glass has, and the composition may really crystallise or unmix. VASP then calculated the cells in r²SCAN+rVV10 at one k-point, without spin. A cell counts as relaxed if no force is over 0.15 eV/Å. A learned potential proposes how the ions follow a strain or a field, and directions in which it slides are pinned. That can leave one cell's modulus a fifth too high. The moduli are Voigt's averages, an upper bound. Neighbours are counted within 1.32 times the cation's usual distance to its three nearest anions, and their means are over the cations. The mean bond length averages each kind of bond's median. The formation energy is from the elements' crystals and molecules, whose runs had their own cutoff and k-meshes, with no correction. The electrons' responses are plain r²SCAN's. The spectrum is of independent electrons on a finer mesh, with the empty bands raised by HSE06's shift. Tauc's line is fitted where α is 30,000 to 100,000 per cm, and no gap is given where it ends well below the cells' lowest transitions. The index is at 633 nm, from ε∞ in a finite field, with that spectrum's dispersion.", "check_against_measurements": {"summary": "Against measurements on dense films and bulk glasses of oxides and oxynitrides, this method's mean error, and its root-mean-square error in a change, were: density 1% low and 5% (45 cases); Young's modulus 18% low and 21% (29 cases); index 1% high and 3% (34 cases); dielectric constant κ 3% low and 37% (76 cases); Tauc gap 13% low and 23% (31 cases, and 1 with no value). Over amorphous materials of all sorts, they were 1% high and 2% for 50 bond lengths, and 1% high and 13% for 53 coordination numbers. No formation energy or thermal conductivity was compared.", "properties": {"density": {"bar": "met", "least_change_taken_as_resolved": "12%"}, "Young's modulus": {"bar": "missed, with an error in a change of 21% (23% among films), against a bar of 11% and 64% for predicting no change", "least_change_taken_as_resolved": "26%"}, "refractive index": {"bar": "missed, with an error in a change of 4.1% among films, against a bar of 3.5% and 19% for predicting no change", "least_change_taken_as_resolved": "7%"}, "dielectric constant κ": {"bar": "missed, with an error in a change of 37% (45% among films), against a bar of 15% and 90% for predicting no change", "least_change_taken_as_resolved": "45%"}, "Tauc gap": {"bar": "missed, with an error in a change of 23%, against a bar of 9% and 39% for predicting no change", "least_change_taken_as_resolved": "26%"}, "mean bond length": {"bar": "missed, with an error in a change of 2.7% among films, against a bar of 2% and 22% for predicting no change", "least_change_taken_as_resolved": "4%"}, "mean coordination number": {"bar": "missed, with an error in a change of 13% (15% among films), against a bar of 10% and 69% for predicting no change", "least_change_taken_as_resolved": "17%"}}}, "atoms_in_the_cell": {"Al": 2, "Ge": 9, "O": 67, "Si": 23}, "density_g_per_cm3": 2.72, "youngs_modulus_gpa": 61.44, "mean_coordination": 4.029, "mean_bond_length_angstrom": 1.66, "formation_energy_ev_per_atom": -2.629, "static_dielectric_constant": 4.537, "refractive_index": 1.528, "tauc_gap_ev": 5.624, "bulk_modulus_gpa": 35.61, "shear_modulus_gpa": 25.337, "electronic_dielectric_constant": 2.306, "hse06_gap_between_levels_at_gamma_ev": 5.096, "failures": [], "structure_from_the_learned_potential": {"cubic_cell_side_angstrom": 11.42, "positions_angstrom": {"Al": [[7.1, 1.714, 6.775], [2.17, 1.398, 1.977]], "Ge": [[9.742, 0.108, 6.823], [10.956, 9.027, 11.086], [7.295, 3.924, 2.853], [3.716, 4.41, 3.231], [1.36, 10.009, 1.845], [0.134, 0.028, 9.403], [3.048, 6.288, 0.679], [2.38, 7.471, 7.183], [6.822, 9.665, 2.094]], "O": [[7.763, 2.346, 3.49], [1.538, 6.174, 8.014], [5.719, 1.485, 7.755], [10.173, 0.925, 10.002], [2.838, 0.574, 3.354], [6.756, 7.972, 2.556], [5.277, 9.902, 1.315], [8.683, 5.73, 10.489], [8.855, 10.269, 6.03], [10.009, 7.929, 6.405], [0.531, 2.705, 7.371], [7.667, 11.385, 10.143], [8.537, 8.086, 4.331], [7.502, 5.543, 3.535], [2.763, 8.637, 8.402], [0.403, 7.203, 3.921], [10.338, 1.318, 5.746], [3.459, 2.994, 4.236], [10.826, 7.32, 10.864], [6.988, 0.739, 5.381], [9.98, 6.495, 8.428], [1.74, 9.453, 3.473], [3.814, 6.862, 6.409], [5.509, 1.11, 3.033], [7.824, 7.917, 7.849], [6.426, 4.364, 10.798], [1.064, 2.674, 2.42], [2.051, 3.811, 9.206], [11.392, 5.064, 9.955], [1.517, 8.367, 5.957], [11.045, 10.926, 7.793], [1.59, 1.459, 5.401], [10.866, 9.507, 4.606], [3.917, 10.987, 8.067], [4.329, 7.463, 0.562], [6.994, 8.885, 10.186], [1.861, 4.963, 3.581], [1.397, 1.204, 9.4], [9.537, 9.601, 10.236], [8.525, 1.056, 7.887], [3.649, 2.07, 1.301], [11.405, 3.453, 4.802], [5.802, 5.158, 6.448], [0.707, 10.02, 10.215], [8.159, 2.502, 10.283], [5.369, 8.763, 8.133], [8.064, 3.813, 1.283], [1.149, 0.194, 1.29], [1.637, 6.822, 1.607], [11.132, 5.022, 2.612], [8.093, 9.853, 0.921], [5.499, 3.636, 2.563], [4.26, 9.626, 10.334], [2.682, 9.373, 0.935], [7.611, 3.264, 6.241], [4.446, 5.666, 4.148], [6.23, 2.009, 0.628], [6.244, 6.589, 9.481], [7.398, 10.864, 3.229], [2.469, 6.03, 10.489], [3.557, 4.848, 1.52], [3.163, 2.085, 7.727], [11.276, 9.188, 1.363], [4.109, 0.829, 5.715], [7.51, 4.595, 8.431], [8.401, 5.824, 6.356], [6.144, 7.311, 5.048]], "Si": [[1.771, 2.445, 8.419], [7.236, 3.132, 0.046], [1.501, 5.304, 9.414], [8.048, 9.935, 10.749], [4.163, 9.098, 0.44], [6.593, 8.047, 8.878], [8.634, 1.127, 9.604], [9.506, 8.967, 5.281], [4.266, 0.972, 7.334], [7.226, 5.354, 9.813], [7.315, 4.697, 6.83], [5.134, 2.112, 1.824], [0.569, 3.819, 3.349], [6.932, 0.917, 3.811], [3.045, 1.433, 4.658], [10.178, 6.139, 9.975], [7.262, 7.17, 3.875], [0.877, 6.155, 2.839], [9.032, 7.008, 7.264], [5.015, 6.247, 5.548], [4.065, 9.538, 8.74], [0.828, 8.653, 4.525], [0.267, 2.231, 5.839]]}}, "structure_relaxed_by_dft": {"cubic_cell_side_angstrom": 11.398, "positions_angstrom": {"Al": [[7.099, 1.706, 6.769], [2.161, 1.405, 1.955]], "Ge": [[9.73, 0.107, 6.811], [10.939, 8.992, 11.07], [7.282, 3.918, 2.859], [3.718, 4.4, 3.214], [1.359, 10.001, 1.846], [0.156, 0.009, 9.385], [3.042, 6.299, 0.672], [2.358, 7.456, 7.179], [6.824, 9.645, 2.086]], "O": [[7.754, 2.335, 3.483], [1.512, 6.155, 8.002], [5.715, 1.486, 7.746], [10.176, 0.917, 9.984], [2.831, 0.567, 3.326], [6.735, 7.951, 2.543], [5.28, 9.904, 1.307], [8.643, 5.712, 10.482], [8.822, 10.245, 6.041], [9.995, 7.916, 6.393], [0.532, 2.69, 7.363], [7.667, 11.36, 10.122], [8.517, 8.08, 4.319], [7.488, 5.535, 3.538], [2.747, 8.619, 8.4], [0.395, 7.202, 3.926], [10.312, 1.321, 5.73], [3.436, 2.988, 4.226], [10.796, 7.283, 10.87], [6.992, 0.725, 5.38], [9.956, 6.477, 8.428], [1.741, 9.446, 3.475], [3.789, 6.846, 6.4], [5.5, 1.094, 3.038], [7.799, 7.892, 7.825], [6.391, 4.335, 10.777], [1.065, 2.677, 2.408], [2.052, 3.8, 9.206], [11.357, 5.03, 9.952], [1.508, 8.374, 5.959], [11.046, 10.899, 7.764], [1.581, 1.435, 5.382], [10.834, 9.511, 4.601], [3.895, 10.971, 8.036], [4.335, 7.464, 0.544], [6.981, 8.858, 10.164], [1.865, 4.966, 3.561], [1.422, 1.186, 9.383], [9.53, 9.566, 10.195], [8.521, 1.061, 7.877], [3.644, 2.074, 1.292], [11.397, 3.457, 4.796], [5.792, 5.156, 6.443], [0.723, 9.968, 10.189], [8.161, 2.501, 10.274], [5.349, 8.754, 8.114], [8.044, 3.816, 1.284], [1.14, 0.202, 1.261], [1.636, 6.836, 1.607], [11.106, 5.025, 2.603], [8.101, 9.817, 0.915], [5.481, 3.621, 2.568], [4.248, 9.641, 10.313], [2.68, 9.355, 0.942], [7.594, 3.254, 6.218], [4.444, 5.654, 4.142], [6.233, 1.986, 0.639], [6.206, 6.568, 9.456], [7.414, 10.845, 3.216], [2.446, 6.043, 10.465], [3.566, 4.86, 1.506], [3.163, 2.096, 7.695], [11.25, 9.173, 1.371], [4.11, 0.83, 5.693], [7.493, 4.578, 8.418], [8.394, 5.806, 6.338], [6.127, 7.312, 5.047]], "Si": [[1.778, 2.438, 8.409], [7.224, 3.12, 0.05], [1.484, 5.288, 9.404], [8.043, 9.904, 10.719], [4.162, 9.099, 0.435], [6.569, 8.026, 8.854], [8.636, 1.128, 9.591], [9.479, 8.956, 5.276], [4.261, 0.977, 7.313], [7.189, 5.336, 9.799], [7.304, 4.686, 6.817], [5.128, 2.094, 1.826], [0.569, 3.824, 3.338], [6.932, 0.906, 3.809], [3.037, 1.423, 4.638], [10.144, 6.108, 9.974], [7.241, 7.162, 3.871], [0.869, 6.163, 2.832], [9.021, 6.989, 7.253], [5.0, 6.243, 5.543], [4.047, 9.531, 8.722], [0.82, 8.654, 4.527], [0.269, 2.227, 5.827]]}}, "run_times": ["melt and quench on the learned potential PET-MAD-S 1.6 (with VASP's single points, to correct its pressure), 6 runs (100 to 101 atoms): 7,883 to 13,337 s each on 4 vCPUs (AMD EPYC).", "r²SCAN+rVV10 relaxation in VASP, 6 runs (100 to 101 atoms): 279 to 1,707 s each on 16 vCPUs (AMD EPYC, Intel Xeon).", "r²SCAN response to a field in VASP, 4 runs (100 to 101 atoms): 883 to 4,598 s each on 16 vCPUs (AMD EPYC).", "r²SCAN response to a field in VASP (again, by damped steps, as the Born charges had missed their sum rule), 4 runs (100 to 101 atoms): 1,575 to 2,971 s each on 16 vCPUs (AMD EPYC).", "r²SCAN+rVV10 force constants in VASP, 4 runs (100 to 101 atoms): 1,166 to 1,774 s each on 16 vCPUs (AMD EPYC).", "r²SCAN+rVV10 elastic constants in VASP, 6 runs (100 to 101 atoms): 966 to 3,306 s each on 16 vCPUs (AMD EPYC, Intel Xeon).", "HSE06 levels in VASP, 4 runs (100 to 101 atoms): 202 to 251 s each on 16 vCPUs (AMD EPYC, Intel Xeon).", "r²SCAN optical spectrum in VASP, 4 runs (100 to 101 atoms): 331 to 865 s each on 16 vCPUs (AMD EPYC, Intel Xeon)."]}